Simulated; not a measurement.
{"formula": "Mg4Zr5", "space_group": "I4/mmm", "property": "magnetic ground state among collinear orders", "method": {"name": "r²SCAN", "program": "dft", "known_error": "On metals with no moment on V to Ni or in an f shell in our tests, it told rightly whether a magnet has a net moment or is an antiferromagnet in 4 of 7, gave moments to 7 of 18 that have no magnetic order, and made weak magnets' moments several times too large. Its competing phases and elements may have used any of our builds. Put on one zero, their energies agreed within 0.13 meV per atom in nine of ten, but about one magnetic run in fifty ended in another state."}, "notes": ["The moments are spins alone, and a site's is that within a sphere whose radius is about 0.4 of its atom's shortest bond.", "A label such as Zr1 counts that element's sites, in the structure's order."], "caution": "Some of these results are doubtful; see the notes after them.", "structure": {"cell": {"a": 9.495, "c": 4.508}, "sites": [["Mg", "8i", 0.3359, 0, 0], ["Zr", "2a", 0, 0, 0], ["Zr", "8h", 0.3374, 0.3374, 0]], "relaxed_in": "r²SCAN", "starting_structure": "a calculated one from the Alexandria database"}, "values": {"magnetic_order": "antiferromagnetic", "kind_of_order_is_decided_in_this_method": true, "net_moment_μB_per_formula_unit": 0.0, "site_moments_μB": {"Zr1": [0.19, -0.19], "Zr2": [0.3, -0.3]}, "list_of_orders": [{"order": "the ground state's order (spins opposed in none of the Zr2–Zr2 pairs at 3.09 Å, all of the Zr1–Zr2 pairs at 3.14 Å and none of the Zr2–Zr2 pairs at 6.41 Å)", "energy_meV_per_magnetic_atom": -9.0}, {"order": "spins opposed in half of the Zr2–Zr2 pairs at 3.09 Å and none at 6.41 Å (0.3 μB on only 4/5 of the Zr)", "energy_meV_per_magnetic_atom": -1.3}, {"order": "parallel spins (0.3 μB on only 4/5 of the Zr)", "energy_meV_per_magnetic_atom": 0}]}, "ground_state": {"method": "r²SCAN", "program": "dft", "energy_above_hull_meV_per_atom": 67}, "notes_on_the_results": {"notes": ["By their coarse meshes of k-points, the list's energies can be several meV off.", "Spins are parallel out to 3.09 Å, and opposed in all of the Zr1–Zr2 pairs at 3.14 Å and in all of the Zr2–Zr2 pairs at 3.25 Å. The spins form alternating (001) layers, 2.3 Å apart. DFT often gives a metal weak moments that the real one lacks, so this one's may not be real.", "This is the lowest state found from 12 collinear starts. The list's distances and energies, per Zr, are from rougher runs with fewer k-points, on the structure relaxed from parallel spins. With the full k-points, and relaxed only where that promised a gain, this state lies 8.3 meV per Zr below parallel spins. Relaxing this order promised next to no gain, so its structure is the one to which the parallel start relaxed. The list leaves out further states, from +1.7 up."]}}